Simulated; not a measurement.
{"formula": "RaFe2(P2O7)2", "space_group": "P-1", "property": "relaxed structure and formation energy", "method": {"name": "r²SCAN+U (U = 2.5 eV on Fe)", "program": "dft", "known_error": "On oxides and halides with a U in our tests, it missed measured formation enthalpies by 0.03 eV per atom and volumes by 1% on average."}, "notes": ["DFT took every step of the relaxation. No distortion of lower symmetry was looked for, except any that an order of spins or orbitals brings, so the crystal may be unstable against one.", "The values with spin–orbit coupling rest on a further run, with no atom moved and the spins started along c. All the others leave it out.", "The hull is built from a list of measured and predicted phases of these elements, in the same method. Most of those were relaxed by a learned potential and then loosely by DFT, which in a few left the potential's cell as it was.", "The energies of the metals with a U, and of O₂, F₂ and Cl₂, each have a shift that is fitted to measured formation enthalpies.", "A label such as P1 counts that element's sites, in the structure's order.", "The formation energy is relative to bcc Ra, Fe's fitted energy, black P (measured enthalpies usually start from red P or else from white P, which lies higher) and O₂'s fitted energy.", "Our list of phases has no other structure of this formula, so none was compared.", "Nearly all the compounds of Ra from which the hull is built are copies of like elements' compounds, so a missing competing phase is likelier than usual.", "Radium has no stable isotope, so this crystal is radioactive.", "Its gap is called direct or indirect in the zone of the magnetic cell, which is twice as large as the crystal's primitive cell and folds its bands.", "In our tests on oxides, the gap in r²SCAN with a U missed measured ones by 0.5 eV on average, and was about as often too wide as too narrow.", "r²SCAN+U can choose the wrong magnetic order, or give one to a crystal that really has none."], "structure": {"cell": {"a": 6.221, "b": 6.297, "c": 7.961, "alpha": 96.61, "beta": 100.83, "gamma": 105.55}, "sites": [["Ra", "1a", 0, 0, 0], ["Fe", "2i", 0.376, 0.6909, 0.2307], ["P", "2i", 0.1852, 0.4687, 0.8088], ["P", "2i", 0.4842, 0.2453, 0.3355], ["O", "2i", 0.0616, 0.6717, 0.2637], ["O", "2i", 0.219, 0.6408, 0.9698], ["O", "2i", 0.2599, 0.6073, 0.6618], ["O", "2i", 0.3196, 0.3619, 0.2447], ["O", "2i", 0.3317, 0.3111, 0.8397], ["O", "2i", 0.4352, 0.0185, 0.2215], ["O", "2i", 0.4748, 0.2343, 0.5211]], "relaxed_in": "r²SCAN+U (U = 2.5 eV on Fe)", "before_relaxation": {"source": "a guess, made by putting other elements into another crystal's structure, with its cell estimated from like compounds, by learned potentials and a fit to DFT's volumes", "space_group": "P-1", "cell": {"a": 6.216, "b": 6.293, "c": 7.931, "alpha": 96.36, "beta": 101.16, "gamma": 105.75}, "sites": [["Ra", "1a", 0, 0, 0], ["Fe", "2i", 0.373, 0.6888, 0.2296], ["P", "2i", 0.1876, 0.4696, 0.8116], ["P", "2i", 0.4802, 0.2445, 0.3342], ["O", "2i", 0.0592, 0.6712, 0.2611], ["O", "2i", 0.22, 0.6426, 0.9717], ["O", "2i", 0.2642, 0.6121, 0.667], ["O", "2i", 0.3144, 0.3584, 0.2404], ["O", "2i", 0.334, 0.3125, 0.8424], ["O", "2i", 0.426, 0.0153, 0.2239], ["O", "2i", 0.4776, 0.2425, 0.5224]]}}, "values": {"formation_energy_eV_per_atom": -2.492, "energy_above_hull_meV_per_atom": 0, "band_gap_eV": 2.97, "gap_is_direct": false, "least_direct_gap_eV": 2.98, "density_g_per_cm3": 3.92, "volume_Å3_per_atom": 13.83, "magnetic_order": "antiferromagnetic", "kind_of_order_is_decided_in_this_method": true, "net_moment_μB_per_formula_unit": 0.0, "formation_energy_with_spin_orbit_eV_per_atom": -2.491, "band_gap_with_spin_orbit_eV": 2.96, "dimensions_of_bonding": 3, "is_polar": false, "nearest_neighbours_Å": {"P–O": 1.5, "Fe–O": 1.96, "Ra–O": 2.83}, "neighbours": {"Ra": "10 O at 2.83 to 3.15 Å", "Fe": "6 O at 1.96 to 2.07 Å [FeO₆ octahedron, angles 83 to 96°]", "P1 and P2": "4 O at 1.50 to 1.61 Å", "O1, O2, O4, O5 and O6": "1 P at 1.51 to 1.54 Å, 1 Fe at 2.00 to 2.07 Å (P–O–Fe 129 to 142°) and 1 Ra at 2.83 to 3.15 Å", "O3": "2 P at 1.60 and 1.61 Å (126° apart)", "O7": "1 P at 1.50 Å and 1 Fe at 1.96 Å (P–O–Fe 150°)"}, "shortest_distances_of_other_pairs_Å": {"Ra–P": 3.48, "Ra–Fe": 3.78}, "lowest_mixture_of_other_formulas": [{"formula": "FePO4", "space_group": "P-1", "share_of_atoms": 0.571, "formation_energy_eV_per_atom": -2.197, "structure_is_from": "the Materials Project"}, {"formula": "RaP2O6", "space_group": "P2_12_12_1", "share_of_atoms": 0.429, "formation_energy_eV_per_atom": -2.814, "structure_is_by_analogy": true}], "energy_above_that_mixture_meV_per_atom": -30}, "notes_on_the_results": {"notes": ["Through its 10 O, Ra shares faces with 2 Fe, edges with 4 P, and corners with 4 Fe and 2 P. Through its 6 O, Fe shares a face with 1 Ra, and corners with 2 Ra and 6 P. Through its 4 O, P1 shares an edge with 1 Ra, and corners with 1 Ra, 3 Fe and 1 P (P–O–P 126°). Through its 4 O, P2 shares an edge with 1 Ra, and corners with 3 Fe and 1 P (P–O–P 126°).", "The FePO₄ in the mixture lies 17 meV per atom below a measured form, which is in space group P3_121 (COD 1518115).", "The relaxed crystal is itself among the listed phases, one built by analogy with a form of BaFe₂P₄O₁₄.", "Occupations of the d shells' natural orbitals, out of 1 for each spin, with U = 2.5 eV on Fe: Fe, majority 1.00, 0.99 × 4 and minority 0.22, 0.21, 0.09, 0.08 × 2."]}, "run_times": {"relaxation_and_ground_state": ["r²SCAN+U single point, 24 runs (spin-polarised): from 10 s (21 atoms, 36 k-points, light settings) to 4.8 min (21 atoms, 40 k-points) on 16 vCPUs, summing to 17 min.", "r²SCAN+U single point (21 atoms, 36 k-points, light settings): 37 s on 4 vCPUs (Intel Xeon).", "r²SCAN+U relaxation (21 atoms, 36 k-points, spin-polarised, 10 steps): 2.2 min on 16 vCPUs (Intel Xeon).", "r²SCAN+U single point with band energies, 4 runs (42 atoms, spin-polarised): from 73 s (12 k-points, bands at 14 k-points) to 2.0 min (60 k-points, bands at 15 k-points) on 16 vCPUs, summing to 6.1 min.", "r²SCAN+U+SOC single point with band energies (42 atoms, 12 k-points, bands at 14 k-points): 9.3 min on 16 vCPUs (Intel Xeon).", "Together these used 9.2 vCPU-hours."]}}